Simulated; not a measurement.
{"formula": "CsPuSnTe3", "space_group": "P2_1/m", "property": "Bader charges", "method": {"name": "r²SCAN+rVV10, with Bader's analysis of the density", "program": "our DFT code", "known_error": "In our tests on over 100 crystals, our DFT code's and VASP's mean charges of an element differed by 0.01 e in the median, and by about 0.3 e at most, in perchlorates, where our DFT code's match a calculation with all the electrons."}, "notes": ["Sites are numbered by element in the order of the structure's list, and are given only where an element's atoms differ by 0.05 e or more.", "A Bader charge is not an oxidation state: in a salt it's usually smaller, and in an alloy it also counts how the atoms share the space.", "Our own script averages the atoms' charges, and gives any maximum of the density on a bond between two like atoms of a non-metal or metalloid to those atoms.", "The values leave out spin–orbit coupling.", "The remaining notes are on the crystal's structure and ground state.", "A partly filled 5f shell has several states in r²SCAN, and a calculation can end in one that is up to 0.1 eV per atom above the lowest, with another gap and another ranking of the magnetic orders.", "The ground state's two gaps alone don't show whether spin–orbit coupling has inverted the bands.", "With moments on an open 5f shell, the gap in r²SCAN+rVV10 was typically one to two thirds of HSE06's in our tests, both without spin–orbit coupling, which may narrow them.", "With spin–orbit coupling a gap in r²SCAN+rVV10 is usually too narrow, unless the bands are inverted, so it needn't be nearer the real one than the gap without.", "r²SCAN+rVV10 can choose the wrong magnetic order, or give one to a crystal that really has none."], "caution": "The crystal's structure or ground state is in some doubt; see the notes after the results.", "values": {"mean_charges_e": {"Cs": 0.78, "Pu": 1.6, "Sn": 0.5, "Te": -0.96}, "charges_of_unlike_sites_e": {"Te1": -0.91, "Te2": -1.15, "Te3": -0.82}, "mean_basin_volumes_Å3": {"Cs": 39.9, "Pu": 23.2, "Sn": 28.0, "Te": 48.8}}, "structure": {"cell": {"a": 9.731, "b": 4.464, "c": 12.211, "beta": 111.01}, "sites": [["Cs", "2e", 0.2233, 0.25, 0.2726], ["Pu", "2e", 0.6304, 0.25, 0.1594], ["Sn", "2e", 0.1285, 0.25, 0.5538], ["Te", "2e", 0.1239, 0.25, 0.7847], ["Te", "2e", 0.6094, 0.25, 0.8974], ["Te", "2e", 0.6595, 0.25, 0.4283]], "relaxed_in": "r²SCAN+rVV10", "starting_structure": "a calculated one from the Alexandria database"}, "ground_state": {"method": "r²SCAN+rVV10", "program": "our DFT code", "energy_above_hull_meV_per_atom": 11, "magnetic_order": "ferromagnetic", "kind_of_order_is_decided_in_this_method": false}, "notes_on_the_results": {"notes": ["The basins leave out 4% of the cell, where the density is under 0.001 electrons per bohr³.", "The remaining notes are on the crystal's structure and ground state.", "The ground state's moments on plutonium are the spins alone, without the orbital moments that spin–orbit coupling brings. The real moments on plutonium, and their order, may be quite different, or they may vanish.", "The magnetic order is undecided, since the states that were compared may fill their orbitals differently."]}, "run_times": {"this_property": ["Our DFT code, r²SCAN+rVV10 single point with Bader charges (12 atoms, 72 k-points, spin-polarised): 94 s on 16 vCPUs (Intel Xeon)."]}}